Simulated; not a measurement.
{"formula": "Hf3Rh2Ga3", "space_group": "P-62m", "property": "relaxed structure and formation energy", "method": {"name": "r²SCAN", "program": "dft", "known_error": "On alloys and other crystals with few anions or none in our tests, it missed measured formation enthalpies by 0.05 eV per atom and volumes by 1.5% on average. Its competing phases and elements may have used any of our builds. Put on one zero, their energies agreed within 0.13 meV per atom in nine of ten, but about one magnetic run in fifty ended in another state."}, "notes": ["A learned potential took the relaxation's first steps, and DFT finished it. No distortion of lower symmetry was looked for, except any that an order of spins or orbitals brings, so the crystal may be unstable against one.", "The values with spin–orbit coupling rest on a further run, with no atom moved. All the others leave it out.", "The hull is built from a list of measured and predicted phases of these elements, in the same method. Most of those were relaxed by a learned potential and then loosely by DFT, which in a few left the potential's cell as it was.", "In our tests the cohesive energies of 22 transition metals missed by 0.4 eV per atom on average, and a compound carries its elements' errors in proportion.", "The states at the Fermi level are averaged over about 0.1 eV.", "The formation energy is relative to hcp Hf, fcc Rh and α-Ga.", "Our list of phases has no other structure of this formula, so none was compared."], "structure": {"cell": {"a": 7.05, "c": 3.277}, "sites": [["Hf", "3f", 0.4113, 0, 0], ["Rh", "2d", "1/3", "2/3", 0.5], ["Ga", "3g", 0.7689, 0, 0.5]], "relaxed_in": "r²SCAN", "before_relaxation": {"source": "a calculated one from the Alexandria database", "space_group": "P-62m", "cell": {"a": 7.101, "c": 3.29}, "sites": [["Hf", "3f", 0.4109, 0, 0], ["Rh", "2d", "1/3", "2/3", 0.5], ["Ga", "3g", 0.7692, 0, 0.5]]}}, "values": {"formation_energy_eV_per_atom": -0.709, "energy_above_hull_meV_per_atom": 97, "cohesive_energy_eV_per_atom": 5.52, "band_gap_eV": 0.0, "states_at_fermi_level_per_eV_per_atom": 0.46, "unenhanced_sommerfeld_coefficient_mJ_per_K2_per_mol_of_atoms": 1.08, "density_g_per_cm3": 11.19, "volume_Å3_per_atom": 17.63, "magnetic_order": "none", "formation_energy_with_spin_orbit_eV_per_atom": -0.709, "band_gap_with_spin_orbit_eV": 0.0, "states_at_fermi_level_with_spin_orbit_per_eV_per_atom": 0.45, "dimensions_of_bonding": 3, "is_polar": false, "nearest_neighbours_Å": {"Hf–Rh": 2.69, "Rh–Ga": 2.78}, "neighbours": {"Hf": "4 Rh at 2.69 Å, 6 Ga (4 at 3.00 and 2 at 3.01 Å) and 2 Hf at 3.28 Å", "Rh": "6 Hf at 2.69 Å and 3 Ga at 2.78 Å", "Ga": "2 Rh at 2.78 Å, 4 Ga (2 at 2.82 and 2 at 3.28 Å) and 6 Hf (4 at 3.00 and 2 at 3.01 Å)"}, "shortest_distances_of_other_pairs_Å": {"Rh–Rh": 3.28}, "lowest_mixture_of_other_formulas": [{"formula": "HfRhGa", "space_group": "P-62m", "share_of_atoms": 0.75, "formation_energy_eV_per_atom": -0.873, "structure_is_from": "the Materials Project"}, {"formula": "HfGa", "space_group": "I4_1/amd", "share_of_atoms": 0.25, "formation_energy_eV_per_atom": -0.604, "structure_is_by_analogy": true}], "energy_above_that_mixture_meV_per_atom": 97}, "notes_on_the_results": {"notes": ["The HfGa in the mixture lies 29 meV per atom below a measured form, which is in space group Pbcm (COD 1522450).", "No lower state came from starting with parallel or opposed spins."]}, "run_times": {"relaxation_and_ground_state": ["The learned potential PET-MAD, first guess at the structure, which DFT may not use (8 atoms): 15 s on 4 vCPUs (AMD EPYC).", "r²SCAN single point, 11 runs: from 11 s (8 atoms, 300 k-points, light settings) to 60 s (16 atoms, 150 k-points, spin-polarised, light settings) on 4 vCPUs (Intel Xeon), summing to 5.1 min.", "r²SCAN single point (16 atoms, 198 k-points, spin-polarised, light settings): 37 s on 16 vCPUs (Intel Xeon).", "r²SCAN relaxation (8 atoms, 297 k-points, 6 steps): 39 s on 4 vCPUs (Intel Xeon).", "r²SCAN relaxation (8 atoms, 735 k-points, 4 steps): 20 s on 16 vCPUs (Intel Xeon).", "r²SCAN single point with band energies (8 atoms, 432 k-points, bands at 162 k-points): 63 s on 4 vCPUs (Intel Xeon).", "r²SCAN single point with density of states (8 atoms, 144 k-points, 1,152-point k-mesh for the density of states): 32 s on 4 vCPUs (Intel Xeon).", "r²SCAN+SOC single point with density of states (8 atoms, 144 k-points, 1,152-point k-mesh for the density of states): 45 s on 16 vCPUs (Intel Xeon).", "Together these used 58 vCPU-minutes."]}}